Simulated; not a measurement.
{"formula": "BaNbSbO6", "space_group": "P-31c", "property": "electric field gradients and quadrupole couplings", "method": {"name": "r²SCAN", "program": "dft", "known_error": "In our tests on 74 crystals, 83 quadrupole couplings of various elements lay typically 10% from the measured ones, and within 25% four times in five, though small ones can be far off."}, "notes": ["The gradients are for atoms at rest. Vzz is the tensor's principal value of largest size. A coupling is the size of eQVzz/h, for the isotope's tabulated quadrupole moment Q (Stone, IAEA, INDC(NDS)-0833, 2021).", "Spin–orbit coupling is left out, which can move the gradients at and beside Sb. In our tests it moved some heavy elements' by next to nothing, and Bi's in Bi₂Se₃ by over half.", "The remaining notes are on the crystal's structure and ground state.", "In a wide-gap oxide of Ti, V, Nb, Ta, Mo or W, the gap in r²SCAN is typically 0 to 15% below the measured edge of absorption, by our tests."], "values": {"sites": {"Ba": {"Vzz_1e21_V_per_m2": -5.67, "asymmetry": 0.0, "isotope": "137Ba", "quadrupole_coupling_size_MHz": 32.3, "highest_NQR_line_MHz": 16.2}, "Nb": {"Vzz_1e21_V_per_m2": 2.35, "asymmetry": 0.0, "isotope": "93Nb", "quadrupole_coupling_size_MHz": 18.2, "highest_NQR_line_MHz": 3.04}, "Sb": {"Vzz_1e21_V_per_m2": -0.147, "asymmetry": 0.0, "Vzz_axis": "along c", "isotope": "121Sb", "quadrupole_coupling_size_MHz": 1.93, "highest_NQR_line_MHz": 0.58}, "O": {"Vzz_1e21_V_per_m2": 5.87, "asymmetry": 0.3, "isotope": "17O", "quadrupole_coupling_size_MHz": 3.63, "highest_NQR_line_MHz": 1.07}}}, "structure": {"cell": {"a": 5.368, "c": 11.401}, "sites": [["Ba", "2b", 0, 0, 0], ["Nb", "2c", "1/3", "2/3", 0.25], ["Sb", "2d", "2/3", "1/3", 0.25], ["O", "12i", 0.0012, 0.393, 0.6523]], "relaxed_in": "r²SCAN", "starting_structure": "a calculated one from the Alexandria database"}, "ground_state": {"method": "r²SCAN", "program": "dft", "energy_above_hull_meV_per_atom": 47, "magnetic_order": "none"}, "notes_on_the_results": {"notes": ["By Löwdin's projections, Sb's p orbital along the axis of Vzz holds 0.58 electrons, and the two across it 0.58 each on average. These counts move charge from anions to cations, so they compare only between sites with like neighbours, and to about 0.03 electron. In our tests an imbalance of under 0.2 electron followed the gradient poorly."]}, "run_times": {"this_property": ["r²SCAN single point with electric field gradients (18 atoms, 196 k-points): 15 s on 4 vCPUs (AMD EPYC).", "r²SCAN single point (18 atoms, 196 k-points): 18 s on 4 vCPUs (AMD EPYC).", "Together these used 2.2 vCPU-minutes."]}}